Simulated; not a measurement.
{"formula": "LiSrAgGeS4", "space_group": "I-4", "property": "Bader charges", "method": {"name": "r²SCAN, with Bader's analysis of the density", "program": "our DFT code", "known_error": "In our tests on over 100 crystals, our DFT code's and VASP's mean charges of an element differed by 0.01 e in the median, and by about 0.3 e at most, in perchlorates, where our DFT code's match a calculation with all the electrons."}, "notes": ["A Bader charge is not an oxidation state: in a salt it's usually smaller, and in an alloy it also counts how the atoms share the space.", "Our own script averages the atoms' charges, and gives any maximum of the density on a bond between two like atoms of a non-metal or metalloid to those atoms.", "The remaining notes are on the crystal's structure and ground state.", "r²SCAN puts Cu's and Ag's filled d levels too high, so such a compound's gap is typically 0.6 to 1.1 eV too narrow, and can close."], "values": {"mean_charges_e": {"Li": 0.89, "Ag": 0.4, "Sr": 1.59, "Ge": 1.45, "S": -1.08}, "mean_basin_volumes_Å3": {"Li": 3.8, "Ag": 21.9, "Sr": 19.4, "Ge": 12.2, "S": 29.2}}, "structure": {"cell": {"a": 6.679, "c": 7.802}, "sites": [["Li", "2a", 0, 0, 0], ["Ag", "2b", 0, 0, 0.5], ["Sr", "2c", 0, 0.5, 0.25], ["Ge", "2d", 0, 0.5, 0.75], ["S", "8g", 0.1846, 0.2987, 0.9112]], "relaxed_in": "r²SCAN", "starting_structure": "a calculated one from the Open Quantum Materials Database"}, "ground_state": {"method": "r²SCAN", "program": "our DFT code", "energy_above_hull_meV_per_atom": 1, "magnetic_order": "none"}, "run_times": {"this_property": ["Our DFT code, r²SCAN single point with Bader charges (8 atoms, 6×6×6 k-mesh): 17 s on 4 vCPUs (Intel Xeon)."]}}